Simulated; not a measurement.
{"formula": "ScAg8Zn4", "space_group": "I4/mmm", "property": "plasma frequency and Fermi velocity", "method": {"name": "r²SCAN", "program": "The DFT code and BoltzTraP2 26.3.1", "known_error": "In our tests on 28 metals, its plasma frequencies missed the measured ones by 13% in the median and were mostly too high, most of all in the magnets Fe and FeSn, at 1.7 and 2.6 times the measured."}, "notes": ["BoltzTraP2 interpolated the bands from 236 irreducible k-points. The sums over the Fermi surface are at 300 K, without spin–orbit coupling. The plasma frequency is Drude's, unscreened. All electrons are taken to have one mean free path λ, which isn't calculated. Correlations that make electrons heavier are left out."], "values": {"plasma_frequency_eV": 5.63, "rms_fermi_velocity_1e5_m_per_s": 7.4, "resistivity_times_mean_free_path_1e-16_ohm_m2": 12.1, "lowest_plasma_frequency_eV": 5.52, "highest_plasma_frequency_eV": 5.84, "resistivity_times_mean_free_path_along_best_axis_1e-16_ohm_m2": 11.7, "resistivity_times_mean_free_path_along_worst_axis_1e-16_ohm_m2": 12.3}, "structure": {"cell": {"a": 9.241, "c": 5.129}, "sites": [["Sc", "2a", 0, 0, 0], ["Ag", "8i", 0.3464, 0, 0], ["Ag", "8j", 0.2874, 0.5, 0], ["Zn", "8f", 0.25, 0.25, 0.25]], "relaxed_in": "r²SCAN", "starting_structure": "a calculated one from the Alexandria database"}, "ground_state": {"method": "r²SCAN", "program": "dft", "energy_above_hull_meV_per_atom": 34, "magnetic_order": "none"}, "notes_on_the_results": {"notes": ["The plasma frequency is 5.52 eV in the ab plane and 5.84 along c, with a root mean square of 5.63. On their own k-mesh, these sums have 0.37 states per eV and atom at the Fermi level.", "The resistivity times λ is 12.3 × 10⁻¹⁶ Ω m² in the ab plane and 11.7 along c, with a harmonic mean of 12.1."]}, "run_times": {"this_property": ["r²SCAN single point with band energies (13 atoms, 256 k-points, bands at 46 k-points): 23 s on 4 vCPUs (AMD EPYC).", "r²SCAN single point with band energies, 4 runs (13 atoms, 256 k-points): from 12 s (bands at 110 k-points) to 26 s (bands at 320 k-points) on 16 vCPUs (AMD EPYC), summing to 72 s.", "BoltzTraP2, band interpolation and Boltzmann transport, 3 runs (13 atoms, 7 bands): from 6 s (46 irreducible k-points) to 10 s (110 irreducible k-points) on 4 vCPUs (AMD EPYC), summing to 24 s.", "Together these used 22 vCPU-minutes."]}}